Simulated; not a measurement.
{"what": "One Ar atom of 35 eV hits bare amorphous InGaZnO₄, along the normal, as an ion from a plasma would", "aimed_at": "a point 0.1 Å from the highest In atom", "series": "Other records change one of the energy, the projectile, the angle, the aim and the surface.", "method": "Born–Oppenheimer dynamics on r²SCAN forces from plane-wave PAW DFT in VASP, at a cutoff of 400 eV, with the PAW files O_GW_new, Zn_GW, In_d_GW, Ga_d_GW, H_GW and Ar_GW, the Γ point, Gaussian smearing of 0.08 eV and no dipole correction. Our script moved the atoms by velocity Verlet, with a varying time step. The slab was relaxed in r²SCAN, to forces of 0.04 eV/Å, and starts at rest, with no thermal or zero-point motion. The Ar arrives as a neutral atom with 35 eV far from the surface, and stands for an ion that has been neutralised on its way in. The atoms at the slab's back are on weak springs, with friction and a mass of at least 16 daltons, so that they take up the shock as a deep solid would. Atoms over 6.1 Å to the side of the first contact have a weaker friction, which takes up what would have spread sideways, unless the projectile has touched them or they're off their sites. Spin-polarised states are tried as atoms come loose. They're also tried every 70 steps while a bond is broken. From 241 fs on, up to 32 more trials come every four steps while a recoil of B, C, N, O, S, Se, Mo or W that has been torn from its bonds has no moment, or has come back with a high spin (when a lower one is tried), and up to 20 of them every ten steps while a bond is broken and there's no spin. A torn recoil counts as loose. If a trial's state is lower, and the atom or group that gains the moment is loose, that gets the difference back as motion, having been pulled back by too high a state. Otherwise the difference is lost. Whatever comes clear of the slab is taken out of the cell, and its energy is corrected for the rest of its way by calculating it and the slab apart. The run ends 60 fs after the last atom had 1 eV or was on its way out, or at a limit of time or steps. It goes on for up to 510 fs after the hardest collision while a halogen, or a projectile heavier than He, is driven in and most of the energy is potential, since it may then rebound. This one first stopped at 244 fs, and was continued in case a displaced atom had been slow only at its turning point. If a bond has changed, an atom other than H is over 2 Å from its place, or the slab has gained or lost an atom, it's then relaxed with its back held, which is a sudden quench. But this flight was stopped early, at 316 fs, and wasn't relaxed, so its greatest and closest values are those up to then. Any relaxation among its runs was at its first stop, and was set aside.", "surface": "The slab was cut from a glass that the learned potential PET-MAD-S 1.6 quenched from the melt, and that r²SCAN+rVV10 relaxed to zero stress. Its lower part is held, and carries three split water molecules. That potential placed the water, and annealed the slab, and r²SCAN+rVV10 then chose among several forms. This is one patch of 1.2 nm² of one glass, whose sites differ from each other and from other patches'. For this impact it was repeated sideways, to 2 times the area. The cell is Ga₂₄In₂₄Zn₂₄O₁₀₂H₁₂, over 233 Å², and 11.4 Å thick. Here only 40 atoms count as its back, and the rest are free.", "known_errors": "This is one trajectory, and no yield or mean. The first collision changes smoothly with the aim and the energy, but what leaves and what damage stays can change wholly with a shift of a few tenths of an Å, as a real surface's vibrations would bring. The surface is undamaged, where one under a plasma is soon disordered. The electrons stay in their ground state, so an ion's neutralisation energy and any heating of the electrons are left out. Along the part of its path that lies no more than 1 Å outside the slab, Lindhard and Scharff's formula puts the projectile's loss to them at 0.7 eV (2% of its energy), which is only a rough guide for so slow an atom. The usual cells' sizes and frictions were tested with the learned potential NEP89 and a ZBL repulsion, on 780 impacts of Ar at 25 to 75 eV on 13 surfaces, against cells of about 800 to 1,500 atoms, which for the amorphous ones were wider but no deeper. The projectile's fate was the same in 97%, and the energy that it kept differed by a mean 0.4% of the impact's. Where either cell lost an atom off its top, both lost as many in about 70%. The counts of broken bonds differed by 28% of their mean. This sort of impact hasn't been checked against measurements.", "doubts": ["Some of these results are doubtful; see the notes after them."], "depths": "Depths count down from the host's top, which is the highest atom of its own elements in the slab at rest, outside any loose molecule, and are negative above that. Bonds are judged by distance.", "first_atoms_near_the_line_of_flight_in_r²SCAN": [{"atom": "O", "depth_Å": 0.0, "off_the_line_by_Å": 1.69, "bonded_to": "1 Ga and 1 In", "its_shortest_bond_Å": 1.78, "Bader_charge_e": -1.15}, {"atom": "In", "depth_Å": 1.18, "off_the_line_by_Å": 0.1, "bonded_to": "4 O", "its_shortest_bond_Å": 1.98, "Bader_charge_e": 1.8}, {"atom": "O", "depth_Å": 0.99, "off_the_line_by_Å": 1.87, "bonded_to": "1 Ga and 1 In", "its_shortest_bond_Å": 1.78, "Bader_charge_e": -1.18}, {"atom": "O", "depth_Å": 2.4, "off_the_line_by_Å": 1.75, "bonded_to": "2 In and 1 Zn", "its_shortest_bond_Å": 1.85, "Bader_charge_e": -1.24}], "outcome_in_r²SCAN": "The Ar is reflected, and keeps 11.03 eV (31.5% of its energy). Nothing else leaves within 316 fs. The computing time ran out before the impact was over, so the slab wasn't relaxed.", "the_trajectory_in_r²SCAN": {"fs": 316, "steps": 137, "the_projectile's_greatest_depth_Å": -0.2, "its_closest_approaches_Å": {"In": 1.49, "O": 1.94}, "falls_to_a_lower_electronic_state": ["0.02 eV at 129 fs"], "what_came_clear": [{"what": "Ar", "through": "the top", "clear_after_fs": 63, "kinetic_energy_far_away_eV": 11.03, "degrees_from_the_normal": 32, "turned_by_degrees": 148, "cost_of_the_rest_of_its_way_when_taken_out_eV": 0.02}], "greatest_kinetic_energy_of_one_of_the_slab's_atoms_eV": {"O": {"in_the_trajectory": 2.76, "from_a_head-on_collision_of_two_free_atoms": 28.59}, "In": {"in_the_trajectory": 18.55, "from_a_head-on_collision_of_two_free_atoms": 26.81}, "Ga": {"in_the_trajectory": 0.65, "from_a_head-on_collision_of_two_free_atoms": 32.42}, "Zn": {"in_the_trajectory": 0.83, "from_a_head-on_collision_of_two_free_atoms": 32.96}}, "where_the_energy_is_at_the_end_eV": {"the_motion_of_all_that_left": 11.03, "the_motion_of_all_that_stayed": 7.78, "potential_energy": 12.36, "taken_up_by_friction": 3.88, "lost_in_changes_of_electronic_state": 0.02, "lost_by_the_total's_error": -0.08}, "some_steps": {"columns": ["fs", "the projectile's depth, Å", "its kinetic energy, eV", "its nearest atom, Å", "the slab's kinetic energy, eV", "the potential energy, eV"], "rows": [[1.0, -2.92, 35.03, "O 3.38", 0.0, -0.03], [6.0, -2.27, 34.96, "O 2.83", 0.0, 0.03], [11.0, -1.62, 34.34, "O 2.35", 0.01, 0.64], [16.1, -0.97, 31.09, "O 2.01", 0.19, 3.67], [23.3, -0.26, 6.61, "In 1.51", 4.31, 24.24], [24.5, -0.21, 2.84, "In 1.49", 7.09, 25.25], [36.1, -0.65, 10.28, "O 2.38", 19.91, 5.03], [45.2, -1.2, 10.9, "O 2.66", 17.36, 6.97], [54.1, -1.76, 11.06, "O 3.07", 16.0, 8.17], [63.0, -2.31, 11.06, "O 3.74", 14.56, 9.6], [104.0, null, null, null, 11.97, 12.1], [313.0, null, null, null, 7.84, 12.39]]}}, "the_hardest_collision": {"about": "The step with the greatest force on the projectile, before anything had left. Its potential energy counts from the slab at rest and the projectile far away, and is a single point in each method on r²SCAN's structures.", "fs": 24.5, "depth_Å": -0.21, "nearest_atom": "In", "distance_Å": 1.49, "r²SCAN_force_eV_per_Å": 90.0, "the_projectile's_kinetic_energy_eV": 2.84, "potential_energy_eV": {"r²SCAN": 25.25, "r²SCAN+rVV10": 25.11, "PBEsol": 24.36, "RPBE": 26.0}, "the_methods'_spread": "1.64 eV, which is 5% of the impact's energy"}, "starting_structure": {"about": "36 atoms at and beneath the first contact, relaxed in r²SCAN. All places are in Cartesian Å, with x and y from the aim, and z from the host's top. The line of flight crosses x = y = 0 at z = -1.18.", "cell": [[-10.511, 10.751, 0.0], [-11.147, -10.751, 0.0], [0.0, 0.0, 25.4]], "r²SCAN_gap_on_these_k-points_eV": 2.0, "atoms": ["O -1.50 0.78 0.00", "O -2.44 3.76 -0.95", "O 1.87 0.12 -0.99", "In -0.09 -0.03 -1.18", "Ga -2.11 1.94 -1.21", "Ga -4.30 3.71 -1.34", "O -4.01 1.84 -1.58", "Zn -1.23 4.95 -1.62", "Zn -1.54 -5.81 -1.62", "O 0.15 -5.13 -1.79", "O 0.47 5.62 -1.79", "O -3.46 -1.15 -2.03", "Zn -3.85 -2.99 -2.03", "O -0.68 -1.61 -2.40", "Ga -4.58 0.28 -2.41", "Zn -0.43 -3.44 -2.44", "O 4.51 -0.21 -2.57", "Ga 2.65 0.15 -2.59", "O -0.84 1.59 -2.60", "O -2.51 -4.27 -2.61", "Zn 1.52 -5.41 -3.12", "O 2.31 -1.43 -3.59", "In 4.35 -1.93 -3.80", "In -2.19 -1.06 -3.81", "O 2.20 1.46 -3.82", "O -3.83 0.30 -4.15", "O 0.50 -3.59 -4.20", "In 0.30 2.25 -4.23", "O 1.17 4.19 -4.57", "Ga 0.88 -1.83 -4.69", "O -2.85 -2.80 -4.96", "O -0.53 -0.60 -5.02", "Zn 3.63 1.45 -5.13", "O -2.43 2.41 -5.27", "O 0.16 2.05 -6.28", "In -1.46 0.74 -6.59"]}, "notes_on_the_results": {"doubts": ["The run reached its limit of computing time at 316 fs, so more might yet have happened."]}, "run_times": ["r²SCAN relaxation in VASP, 2 runs (186 atoms): 4,363 to 9,011 s each on 32 vCPUs (AMD EPYC).", "single points of a free atom or molecule in VASP, in several spin states (r²SCAN) (1 atoms): 32 s on 16 vCPUs (AMD EPYC).", "a leg of a r²SCAN trajectory in VASP, 12 runs (187 atoms): 6,662 to 40,010 s each on 32 vCPUs (AMD EPYC).", "r²SCAN relaxation in VASP, after an impact, 3 runs (186 atoms): 9,256 to 36,299 s each on 32 vCPUs (AMD EPYC).", "single points in VASP (r²SCAN, r²SCAN+rVV10, PBEsol, RPBE), 2 runs (186 to 187 atoms): 1,351 to 1,738 s each on 32 vCPUs (AMD EPYC, Intel Xeon).", "single points of a free atom or molecule in VASP, in several spin states (r²SCAN, r²SCAN+rVV10, PBEsol, RPBE) (1 atoms): 54 s on 16 vCPUs (AMD EPYC).", "r²SCAN single point in VASP, with Bader's charges by critic2 (186 atoms): 1,355 s on 32 vCPUs (AMD EPYC)."]}